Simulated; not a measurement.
{"formula": "BaMoO4", "space_group": "P2_1/m", "property": "point defect", "of": {"defect": "F on O's site", "site": ["O", "2e", 0.3615, 0.25, 0.012]}, "method": {"name": "r²SCAN supercell at one k-point, searched from several starting structures in PBEsol, corrected for its size, and set against HSE06's band edges", "program": "VASP 6.6.1, with our DFT code for the band edges and the permittivity, and pydefect 0.10.1 for the correction"}, "notes": ["A charge more negative than −1 would be unusual for this defect, and isn't counted. Its last electrons may be trapped on the host's atoms beside it. Whether a charge more negative than −1 is stable isn't known, since that turns on an energy that this method can't give.", "The remaining notes are on the crystal's structure and ground state.", "In a wide-gap oxide of Ti, V, Nb, Ta, Mo or W, the gap in r²SCAN is typically 0 to 15% below the measured edge of absorption, by our tests."], "caution": "Some of these results are doubtful; see the notes after them.", "values": {"host_band_gap_eV": 5.6, "stable_charges": [1, 0, -1], "further_charges_may_be_stable": true, "transition_levels": [{"charges": "+1/0", "above_valence_band_eV": 4.04, "below_conduction_band_eV": 1.56}, {"charges": "0/-1", "above_valence_band_eV": 5.12, "below_conduction_band_eV": 0.48}], "formation_energy_with_fermi_level_at_valence_band_top_eV": {"+1": -2.46, "0": 1.58, "-1": 6.7}, "formation_energy_with_fermi_level_in_mid_gap_eV": 0.34, "growth_for_these_energies": {"favours_the_defect": "most", "chemical_potentials_from_elements_at_0_K_eV": {"F": -3.55, "O": -2.22}, "in_equilibrium_with": ["solid BaF₂ from the Materials Project", "solid MoO₂ from the Materials Project"]}, "unpaired_electrons": {"+1": 0, "0": 1, "-1": null}, "capture_of_a_carrier": {"charge_before": 0, "captures": "hole", "zero_phonon_line_eV": 4.04, "relaxation_energy_eV": 1.15, "mean_phonon_energy_meV": 71, "huang_rhys_factor": null, "classical_barrier_to_nonradiative_capture_eV": 1.81, "emission_peak_if_radiative_eV": 2.89, "emission_width_at_300_K_eV": 0.72}}, "structure": {"cell": {"a": 4.746, "b": 5.871, "c": 7.492, "beta": 98.77}, "sites": [["Ba", "2e", 0.1579, 0.25, 0.3157], ["Mo", "2e", 0.4341, 0.25, 0.789], ["O", "2e", 0.3615, 0.25, 0.012], ["O", "2e", 0.8044, 0.25, 0.7893], ["O", "4f", 0.3055, 0.0088, 0.6559]], "relaxed_in": "r²SCAN", "starting_structure": "a calculated one from the Alexandria database"}, "ground_state": {"method": "r²SCAN", "program": "our DFT code", "energy_above_hull_meV_per_atom": 55, "magnetic_order": "none"}, "notes_on_the_results": {"notes": ["Charges from +1 to −3 were calculated, in a supercell of 48 atoms whose images lie 9.5 Å apart. There, at one mean-value k-point, away from Γ, VASP relaxed 21 defect structures with PBEsol, and then, with r²SCAN, the best at each charge that the defect held. A relaxation stops, often at its first step in the second functional, once it is predicted to gain under 4 meV more in the first or 8 meV in the second, and that gain is counted. One that runs out of steps may have up to 50 meV left. The size correction (after Kumagai and Oba) uses a static permittivity of 7.8 to 12.2 by axis. Of three sites it is on the one that is lowest at a charge of +1, by 0.09 and 0.19 eV in PBEsol. Its other charges were started only there, and on another site its levels may differ.", "Aligned by the mean electrostatic potential, HSE06's valence-band top lies 0.72 eV below r²SCAN's, and its conduction-band bottom 0.38 eV above r²SCAN's, whose gap is 4.50 eV with the supercell's settings. Unless it is said below, a deep level stays put while those edges move, so its depth changes by that edge's shift.", "At a charge of +1, it has 1 Mo at 1.91 Å and 1 Ba at 2.61 Å, where O had 1 Mo at 1.76 Å and 1 Ba at 2.60 Å. At a charge of 0, with one unpaired electron and 78% of the atoms' spin on one Mo, it has 1 Mo at 1.99 Å and 1 Ba at 2.58 Å, where O had 1 Mo at 1.76 Å and 1 Ba at 2.60 Å, and lies 0.5 Å off the site. At a charge of −1, it has 2 Mo at 2.13 to 2.47 Å, 1 O at 2.60 Å and 1 Ba at 2.64 Å, where O had 1 Mo at 1.76 Å and 1 Ba at 2.60 Å, and lies 1.2 Å off the site. At a charge of −2, with one unpaired electron and 78% of the atoms' spin on two Mo, it has 2 Mo at 2.14 to 2.37 Å, 1 O at 2.58 Å and 1 Ba at 2.65 Å, where O had 1 Mo at 1.76 Å and 1 Ba at 2.60 Å, and lies 1.3 Å off the site, and one O atom has moved 0.7 Å towards the defect's site.", "At a charge of 0 the defect can capture a hole from the valence-band top, which frees 4.04 eV. The atoms then move, by 5.8 amu^½ Å in mass-weighted distance, and give 1.15 eV to phonons, so the emission peaks at 2.89 eV. Of that relaxation, 0.41 eV is the correction for the cell's size, mostly for the ions' polarisation beyond it. The motion and its forces are only those within the cell. By the forces that set off that motion, the phonons' mean energy is 71 meV, and so the Huang–Rhys factor is 16. That makes the band 0.67 eV wide at half its height in the cold, and 0.72 eV at 300 K. The two states' parabolas cross 1.8 eV up, which is the classical barrier to capture without light. Any error in HSE06's gap passes into these energies. Stiff modes rule the phonons' mean energy, and far softer ones the atoms' motion, so that Huang–Rhys factor can't be trusted. The hole is taken from its band's edge, though by this method it first traps itself in this crystal, by 0.77 eV, which would lower the zero-phonon line by as much. In our tests in GaN, this method's emission peaks were 0.15 to 0.9 eV too low.", "The spin isn't settled, since with two unpaired electrons the charge of −1 lies only about 0.06 eV higher than with none.", "These numbers aren't settled, and are only for information. With the Fermi level at the valence-band top, the formation energy came out at 12.19 eV at a charge of −2 and 18.69 eV at −3. Counted from the valence-band top, the runs put the level (−1/−2) at 5.49 eV.", "F₂ and O₂ are taken as no richer than at 1000 K and 1 bar, and all else is at 0 K. With the Fermi level less than 2.46 eV above the valence-band top its energy is below zero, so it would form until it had pushed the Fermi level back.", "By this method, the last electron at a charge of −1 is bound hardly more deeply, if at all, than one that traps itself in the perfect crystal, which gains 1.05 eV with its self-interaction avoided. So it may belong or pass to the host, and that charge may not be stable. Each charge's spin was chosen at a k-point that splits degenerate levels, and in PBEsol unless another came close there, so a higher one may be the true one. Only the nearest neighbours are listed, so longer bonds may be left out. In such a compound of Mo, HSE06's gap may be too wide as well as too narrow, and the levels' depths err with it. The edges' error also passes into the formation energies of charged states, and of those with a shallow or localised carrier.", "The remaining notes are on the crystal's structure and ground state.", "The crystal lies 55 meV per atom above another structure of this formula, a measured one (COD 2300459) in space group I4_1/a."], "on_the_method": {"known_error": "Twenty donors' levels were 0.15 eV from measured ones on average, but the seven deeper than 0.1 eV were 0.4 off and the worst 1.4; formation energies were 0.5 eV off for Schottky and Frenkel pairs, nearly all in halides, and a like calculation of neutral oxygen vacancies was 0.8 eV off."}}, "run_times": {"this_property": ["Our DFT code, r²SCAN single point (12 atoms, 40 k-points): 5 s on 4 vCPUs (AMD EPYC).", "Our DFT code, HSE06 single point with band energies (12 atoms, 30 k-points, bands at 9 k-points): 47 s on 16 vCPUs (AMD EPYC).", "Our DFT code, r²SCAN single point with band energies (12 atoms, 90 k-points, bands at 4 k-points): 6 s on 4 vCPUs (AMD EPYC).", "Our DFT code, r²SCAN DFPT Γ-point phonons, permittivity and Born charges with their ground state (12 atoms, 40 k-points, further k-points of its own for the field's response): 26 s on 16 vCPUs (Intel Xeon).", "pydefect, finite-size charge corrections, 25 runs: 2 to 3 s each on 4 vCPUs (AMD EPYC), summing to 56 s.", "Its runs, timed or not, include those on the perfect crystal, and any on an element, but not those behind its hull of competing phases."]}}